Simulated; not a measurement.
{"formula": "Y3CoGa3Sn2", "space_group": "P-62m", "property": "optical response and colour of a metal", "method": {"name": "r²SCAN", "program": "dft", "known_error": "In our tests on 21 metals, its reflectance near 633 nm missed the measured one by 4 percentage points in the median, but by 19 to 28 in copper, TiN and AuAl₂, and in an earlier test by 38 in VN."}, "notes": ["The spectrum is that of independent particles, without local fields or spin–orbit coupling. The free electrons' damping isn't calculated, but taken as 0.1 eV. The transitions between bands are smeared by 0.1 eV, and their lifetimes, which would smooth peaks and dips, are left out.", "A reflectance is a flat surface's at normal incidence, and the colour is that of its mirror reflection in daylight. They and ε are means over polarisations. The film is free-standing and has that mean ε, and the sunlight is AM1.5G. The sphere is far smaller than the wavelength, and a value for a range is a mean over photon energy.", "These are the figures of the magnetic order that is given, and can change much with that order. The plasma energy and colour can be far off if the moments are false.", "The lowest plasmon is taken as the first energy at which ε₁ rises through zero with an ε₂ under 2, or under 5 if that zero is sharp. The strongest peak of energy loss can lie far higher. Over 8 eV ε₁ often grazes zero, so the plasmon can be many eV wide, and another zero could have counted. Its energy hasn't been tested against measurement.", "The remaining notes are on the crystal's structure and ground state.", "r²SCAN puts the magnetic metals Cr, Fe and Co too low in energy beside many of their compounds, so one that has been made can seem unstable, most of all where that element is among its competing phases.", "r²SCAN can give a metal moments that are too large, or that the real one lacks, and can choose the wrong order."], "structure": {"cell": {"a": 7.248, "c": 4.253}, "sites": [["Y", "3f", 0.3755, 0, 0], ["Co", "1a", 0, 0, 0], ["Ga", "3g", 0.784, 0, 0.5], ["Sn", "2d", "1/3", "2/3", 0.5]], "relaxed_in": "r²SCAN", "starting_structure": "a calculated one from the Alexandria database"}, "values": {"unscreened_plasma_energy_of_free_electrons_eV": 2.93, "polarisation_of_plasmon_and_onset": "none, as they are those of the mean ε", "lowest_plasmon_eV": 14.22, "interband_onset_eV": null, "reflectance_percent": {"450 nm": 54, "550 nm": 52, "633 nm": 52, "650 nm": 52}, "permittivity_at_633_nm": {"ε1": 11, "ε2": 25}, "interband_ε2": {"0.5 eV": 15, "0.75 eV": 18, "1 eV": 21, "1.25 eV": 21, "1.5 eV": 25, "2 eV": 25, "3 eV": 21, "5 eV": 7.5}, "colour_CIELAB": {"L*": 78, "a*": 0, "b*": -2, "C*": 2}, "sunlight_absorbed_by_an_opaque_piece_percent": 48, "daylight_through_a_10_nm_film_percent": 18, "width_of_hyperbolic_range_eV": 0.0, "absorption_of_a_small_sphere_in_water_um2_per_um3": {"400 to 700 nm": 10, "700 to 1350 nm": 3.9}, "mean_interband_ε2_from_800_to_2500_nm": 20}, "ground_state": {"method": "r²SCAN", "program": "dft", "energy_above_hull_meV_per_atom": 63, "magnetic_order": "ferromagnetic"}, "notes_on_the_results": {"notes": ["The mean ε₁ first rises through zero at 0.57 eV, but with an ε₂ of 20 that is too damped to count as a plasmon. The lowest zero that is sharp, or has little loss, is the plasmon at 14.22 eV.", "Up to 8 eV, the mean ε₂ of the transitions between bands has a local peak of 25 at 2.0 eV. It is already over 1 at 0.3 eV, the lowest energy that is looked at, so no onset is given. A clear window, in which it stays under 1 just above the plasmon, is looked for only where the plasmon lies under 5 eV.", "At 633 nm, by axis, ε is 13 + 30i across c and 6.6 + 15i along c. Depending on the polarisation, it reflects 56% across c and 44% along c, a contrast of 12 points.", "The absorption of a small sphere of it in water has no strong, clear peak between 0.5 and 5 eV, but rises to 68 μm² per μm³ by 5 eV. The sphere's plasmon needs ε₁ near −3.5 and a small ε₂.", "From 2.74 eV to 3.55 eV, ε₁ is negative for one polarisation and positive for another. But to count as hyperbolic it has to be larger in size than ε₂ in both, and no such range is 0.05 eV wide. Within that stretch it comes nearest at 3.09 eV, where ε is −4.8 + 21i across c and 3.6 + 16i along c."]}, "run_times": {"this_property": ["r²SCAN single point with independent-particle optics (9 atoms, 576 k-points, 137 bands, k·p interpolation between the k-points, spin-polarised): 4.2 min on 4 vCPUs (AMD EPYC)."]}}